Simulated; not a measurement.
{"formula": "Cd2GeSiAs4", "space_group": "I-4", "property": "point defect", "of": {"defect": "As vacancy"}, "method": {"name": "HSE06 supercell at one k-point, with the atoms held where r²SCAN+rVV10 left them after a search in PBEsol, and corrected for its size", "program": "VASP 6.6.1, with our DFT code for the band gap and the permittivities, our DFT code for the step to the valence-band top, and pydefect 0.10.1 for the correction", "known_error": "Seven anion vacancies' levels were 0.5 eV from measured ones on average. Any check of this hybrid's levels against measurement, here or in the notes, used r²SCAN's step from the supercell's highest filled level to the valence-band top. None was repeated with the hybrid's own step, which is used here. That step is calculated in our DFT code, and is taken to be the same in VASP."}, "notes": ["Charges from +3 to −3 were calculated, in a supercell of 48 atoms whose images lie 10.9 Å apart. There, at one mean-value k-point, away from Γ, VASP relaxed 20 defect structures with PBEsol, and then, with r²SCAN+rVV10, the best at each charge that the defect held. A relaxation stops, often at its first step in the second functional, once it is predicted to gain under 4 meV more in the first or 8 meV in the second, and that gain is counted. One that runs out of steps may have up to 50 meV left. The size correction (after Kumagai and Oba) uses a static permittivity of 14.9 to 15.0 by axis.", "Only the nearest neighbours are listed, so longer bonds may be left out."], "caution": "The crystal's structure or ground state is in some doubt; see the notes after the results.", "values": {"host_band_gap_eV": 1.01, "stable_charges": [1, -1], "further_charges_may_be_stable": true, "transition_levels": [{"charges": "+1/-1", "above_valence_band_eV": 0.36, "below_conduction_band_eV": 0.65}]}, "structure": {"cell": {"a": 5.927, "c": 11.061}, "sites": [["Cd", "2a", 0, 0, 0], ["Cd", "2c", 0, 0.5, 0.25], ["Ge", "2b", 0, 0, 0.5], ["Si", "2d", 0, 0.5, 0.75], ["As", "8g", 0.2158, 0.2557, 0.6278]], "relaxed_in": "r²SCAN+rVV10", "starting_structure": "a calculated one from the Open Quantum Materials Database"}, "ground_state": {"method": "r²SCAN+rVV10", "program": "our DFT code", "energy_above_hull_meV_per_atom": 0, "magnetic_order": "none"}, "notes_on_the_results": {"notes": ["VASP then ran HSE06 on five of the defect's structures and on the perfect cell, with the atoms held. Those are the states that were stable in r²SCAN or might become so, and the hybrid hasn't tested any other charge. The valence-band top is the perfect cell's highest level, moved by HSE06's own step from its k-point to the true top, and the gap of 1.0 eV is HSE06's by our DFT code. The step from the perfect cell's highest filled level to the valence-band top is 0.45 eV, by two HSE06 runs in our DFT code on r²SCAN+rVV10's structures: the perfect supercell at its one k-point, and the crystal's own cell on a k-mesh. Having only one k-point shifts that level, usually downwards through the exact exchange, and counting the step from it cancels that error.", "As the Fermi level rises through the gap, the defect's charge goes from +1 to −1. (+1/−1) lies 0.36 eV above the valence-band top and 0.65 eV below the conduction-band bottom. It takes more than one electron at once, but there the charge 0 lies 0.08 eV higher, so near that a negative U isn't shown.", "Counting from the valence-band top, the study from r²SCAN+rVV10's energies, in the same gap, has (+1/−1) at 0.28 eV.", "At a charge of +1, its nearest Si (at first 2.36 Å away) moves about 0.3 Å outwards, its nearest Ge (at first 2.44 Å away) moves about 0.45 Å inwards, and its 2 nearest Cd (at first 2.64 Å away) move about 0.2 Å outwards. At a charge of −1, one Cd atom nearby moves 1.6 Å towards the site, and then has 1 Si at 2.66 Å, 1 Ge at 2.84 Å, 2 As at 2.94 Å and 1 Cd at 3.57 Å.", "The remaining notes are on the crystal's structure and ground state.", "At its size, the gap in r²SCAN+rVV10 is typically 20 to 40% too narrow, by our tests, and can be under half the real one."]}, "run_times": {"this_property": ["Our DFT code, r²SCAN single point, 2 runs (8 atoms): 8 s (4×4×4 k-mesh) and 16 s (200 k-points) on 4 vCPUs (AMD EPYC).", "Our DFT code, r²SCAN single point with band energies, 3 runs (8 atoms): from 13 s (128 k-points, bands at 3 k-points) to 30 s (128 k-points, bands at 97 k-points) on 4 vCPUs (AMD EPYC), summing to 56 s.", "Our DFT code, HSE06 single point with band energies (8 atoms, 75 k-points, bands at 2 k-points): 71 s on 16 vCPUs (AMD EPYC).", "Our DFT code, r²SCAN DFPT Γ-point phonons, permittivity and Born charges with their ground state (8 atoms, 200 k-points, further k-points of its own for the field's response): 2.4 min on 16 vCPUs (AMD EPYC).", "pydefect, finite-size charge corrections, 27 runs: 2 to 3 s each on 4 vCPUs, summing to 64 s.", "Our DFT code, HSE06 single point of the perfect supercell for the step to the valence-band top (48 atoms, 1 k-point): 31 s on 16 vCPUs (Intel Xeon).", "Our DFT code, HSE06 single point with band edges for the step to the valence-band top (8 atoms, 125 k-points): 32 s on 16 vCPUs (Intel Xeon).", "Its runs, timed or not, include those on the perfect crystal, and the semilocal search for the defect's structures."]}}